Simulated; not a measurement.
{"material": "A monolayer of TaOCl₂, of NbOI₂'s type", "series": ["A monolayer of TaOCl₂: the biaxial strain changes", "A monolayer of TaOCl₂: the strain along x (with y held) changes", "A monolayer of TaOCl₂: the strain along y (with x held) changes", "Monolayers of NbOI₂'s type, with X and Cl: the element X changes", "Monolayers of NbOI₂'s type, with Ta and X: the element X changes"], "method": "Plane-wave PAW DFT in VASP, with static nuclei and a dipole correction, for a free-standing layer. It's relaxed in r²SCAN+rVV10 at 700 eV and 8×6 k-points, and everything is relaxed again in each of r²SCAN, PBEsol and LDA. The polar form's lattice is relaxed. HSE06 gives single points on the r²SCAN+rVV10 structures, at 450 eV and 6×4 k-points. Levels are generalised Kohn–Sham ones, on the mesh and the lines of symmetry, or for HSE06 on its mesh and at the main method's edges and valleys. Spin–orbit coupling is left out unless it's named, and starts with spin were tried in r²SCAN+rVV10. The layer's type of structure is assumed, and it may never have been made in that form. The polar form is tested by shaking it and relaxing it again without symmetry, in one cell. A reversal is the same in every cell, on the polar form's lattice. Its path is a climbing-image elastic band without symmetry, by way of the lowest of several forms that lie midway between the polarities. Any other of those that lies under that band's top gets a band too, and the lowest top, to within 1%, is the barrier. It's tested for a lower way beside it, by its curvatures or, if it's a midway form, by a shake. HSE06's barrier is only the highest of its energies at the summits and wells of r²SCAN+rVV10's path, and not its own saddle's. Real layers switch by nuclei and moving walls, so the barrier gives no coercive field or Curie temperature. The FFT grids are set by hand, so that compared runs share them, and VASP warns wherever one is under its accurate size.", "definitions": "The layer has metal–oxygen chains along x, which halogens bridge along y, in a rectangular cell of 8 atoms. Its polar shift is the metals' along x, from midway between their oxygens. The pairing is the difference between the long and short metal–metal distances along y. The polarisation is the dipole per area, from Berry phases on the straight way from no shift, and the effective charge is a metal's share of that dipole over the shift.", "known_errors": ["Against measurements, r²SCAN+rVV10's mean absolute error, as a share of their mean, is 0.4% for lattice constants (16 values; 8% in changes between like cases, with 15 of 16 the right way; mark met); 21% for polar displacements in the types of NbOI₂ and CuInP₂S₆ (8 values, mostly too low; 33% in changes between like cases, with 5 of 5 the right way; mark missed); 5% for the metals' pairing in NbOI₂'s type (3 values, mostly too high; 16% in changes between like cases, with 3 of 3 the right way; mark met); and it's right on whether one cell is polar, antipolar or centred for 17 of 17 compounds (mark met). The marks are our own, and were set beforehand. Nearly all those measurements are of bulk crystals, and some at room temperature. They don't include the lattices of SnS, SnSe, GeS or GeSe, on which the methods differ far more.", "Polarisations and barriers weren't checked against measurements. In an early sample of these monolayers, r²SCAN+rVV10's barriers differ from the RPA's by 4.6% (4 cases, mostly above, and 8% at worst). A barrier depends steeply on the lattice. Repeats with other shakes and four times the search found no lower form, and moved the relaxed barriers by up to 0.2 meV a cell in SnS, GeSe and In₂Se₃, and 2.5 meV (0.9%) in CuInP₂S₆.", "In an early sample, Quantum ESPRESSO differs from VASP by 0.1% (2 cases, mostly below, and 0.8% at worst) in the polarisation, and 3.0% (2 cases, and 47% at worst) in the barrier. Each such percentage is the sum of the differences' sizes over the sum of the values'. A later case can differ by more than the sample's worst.", "Band edges and gaps weren't checked against measurements. These methods' gaps, HSE06's included, are usually under a free layer's quasiparticle gap."], "verdict": {"r²SCAN+rVV10": "It has no polar well of 0.1 meV a cell or more.", "r²SCAN": "It has no polar well of 0.1 meV a cell or more.", "PBEsol": "It has no polar well of 0.1 meV a cell or more.", "LDA": "It has no polar well of 0.1 meV a cell or more.", "methods_agree_on_whether_it_has_a_stable_polar_form": "yes"}, "form_relaxed_from_a_polar_start": {"r²SCAN+rVV10": {"lattice_A": [3.832, 6.618], "thickness_A": 3.93, "polar_shift_A": 0.0, "pairing_A": 0.839}, "r²SCAN": {"lattice_A": [3.838, 6.653], "thickness_A": 3.92, "polar_shift_A": 0.0, "pairing_A": 0.854}, "PBEsol": {"lattice_A": [3.84, 6.605], "thickness_A": 3.89, "polar_shift_A": 0.0, "pairing_A": 0.804}, "LDA": {"lattice_A": [3.819, 6.543], "thickness_A": 3.87, "polar_shift_A": 0.0, "pairing_A": 0.777}, "r²SCAN+rVV10_bonds_A": ["Ta: 2 O at 1.92, 2 Cl at 2.44, 2 Cl at 2.52"], "gap_eV": {"r²SCAN+rVV10": 1.19, "r²SCAN": 1.191, "PBEsol": 0.782, "PBEsol with spin–orbit coupling": 0.765, "LDA": 0.739, "HSE06": 1.877}, "valence_and_conduction_edges_against_the_vacuum_above_eV": {"r²SCAN+rVV10": [-5.968, -4.778], "r²SCAN": [-5.971, -4.78], "PBEsol": [-5.591, -4.809], "PBEsol with spin–orbit coupling": [-5.607, -4.842], "LDA": [-5.764, -5.026], "HSE06": [-6.391, -4.514]}, "their_places": {"r²SCAN+rVV10": ["S", "Y"], "PBEsol with spin–orbit coupling": ["S", "Y"], "HSE06": ["S", "Y"]}}, "other_forms'_energies_on_that_lattice_meV_per_cell": {"with no polar shift": {"r²SCAN+rVV10": 0.0, "r²SCAN": 0.0, "PBEsol": 0.0, "LDA": 0.0}, "with the cell's two metals shifted opposite ways": {"r²SCAN+rVV10": "relaxes to no shift", "r²SCAN": "relaxes to no shift", "PBEsol": "relaxes to no shift", "LDA": "relaxes to no shift"}}, "other_forms'_energies_on_their_own_lattices_meV_per_cell": {"with no polar shift": {"r²SCAN+rVV10": 0.0, "r²SCAN": 0.0, "PBEsol": 0.0, "LDA": 0.0}, "with the cell's two metals shifted opposite ways": {"r²SCAN+rVV10": "relaxes to no shift", "r²SCAN": "relaxes to no shift", "PBEsol": "relaxes to no shift", "LDA": "relaxes to no shift"}}, "other_forms_in_larger_cells": {"search": "The learned potential PET-MAD relaxed 96 shaken starts in cells of 1×1, 2×1 and 1×2, on the polar form's lattice. It found no other form lower than 10 meV an atom above the polar one."}, "r²SCAN+rVV10_structure_relaxed_from_a_polar_start": {"cell_A": [[3.8319, 0.0, 0.0], [0.0, 6.6185, 0.0], [0.0, 0.0, 18.0]], "fractional_positions": {"Ta": "0.0129 0.7817 0.5000; 0.0129 0.2183 0.5000", "O": "0.5129 0.7693 0.5000; 0.5129 0.2307 0.5000", "Cl": "0.0129 0.0000 0.6091; 0.0129 0.0000 0.3909; 0.0129 0.5000 0.5939; 0.0129 0.5000 0.4061"}}, "run_times": ["r²SCAN+rVV10 relaxation in VASP, 4 runs (8 atoms): 230 to 1,584 s each on 16 vCPUs (AMD EPYC).", "r²SCAN+rVV10 single point and bands in VASP (8 atoms): 431 s on 32 vCPUs (AMD EPYC).", "r²SCAN+rVV10 relaxation in VASP, 3 runs (8 atoms): 661 to 1,127 s each on 32 vCPUs (AMD EPYC).", "r²SCAN relaxation in VASP, 3 runs (8 atoms): 164 to 1,501 s each on 16 vCPUs (AMD EPYC, Intel Xeon).", "r²SCAN single point and bands in VASP (8 atoms): 374 s on 32 vCPUs (AMD EPYC).", "r²SCAN relaxation in VASP, 3 runs (8 atoms): 570 to 905 s each on 32 vCPUs (AMD EPYC, Intel Xeon).", "PBEsol relaxation in VASP, 6 runs (8 atoms): 119 to 1,309 s each on 16 vCPUs (AMD EPYC, Intel Xeon).", "PBEsol single point and bands in VASP (8 atoms): 318 s on 16 vCPUs (Intel Xeon).", "PBEsol single point and bands with spin–orbit coupling in VASP (8 atoms): 999 s on 32 vCPUs (AMD EPYC).", "LDA relaxation in VASP, 6 runs (8 atoms): 93 to 1,173 s each on 16 vCPUs (AMD EPYC).", "LDA single point and bands in VASP (8 atoms): 266 s on 16 vCPUs (AMD EPYC).", "HSE06 single point in VASP (8 atoms): 903 s on 32 vCPUs (AMD EPYC).", "r²SCAN+rVV10 single points with spin in VASP (8 atoms): 1,288 s on 16 vCPUs (AMD EPYC).", "a search for other forms with the learned potential PET-MAD (16 atoms): 58 s on 16 vCPUs (Intel Xeon)."]}